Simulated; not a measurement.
{"formula": "Mg6NiBi2", "space_group": "P-62m", "property": "optical response and colour of a metal", "method": {"name": "r²SCAN", "program": "dft", "known_error": "In our tests on 21 metals, its reflectance near 633 nm missed the measured one by 4 percentage points in the median, but by 19 to 28 in copper, TiN and AuAl₂, and in an earlier test by 38 in VN."}, "notes": ["The spectrum is that of independent particles, without local fields or spin–orbit coupling. The free electrons' damping isn't calculated, but taken as 0.1 eV. The transitions between bands are smeared by 0.1 eV, and their lifetimes, which would smooth peaks and dips, are left out.", "A reflectance is a flat surface's at normal incidence, and the colour is that of its mirror reflection in daylight. They and ε are means over polarisations. The film is free-standing and has that mean ε, and the sunlight is AM1.5G. The sphere is far smaller than the wavelength, and a value for a range is a mean over photon energy. The dip is the lowest clear local minimum from 390 to 750 nm, and its place is only rough.", "The lowest plasmon is taken as the first energy at which ε₁ rises through zero with an ε₂ under 2, or under 5 if that zero is sharp. The strongest peak of energy loss can lie far higher. Over 8 eV ε₁ often grazes zero, so the plasmon can be many eV wide, and another zero could have counted. Its energy hasn't been tested against measurement."], "caution": "Some of these results are doubtful; see the notes after them.", "values": {"unscreened_plasma_energy_of_free_electrons_eV": 4.09, "least_unscreened_plasma_energy_over_polarisations_eV": 1.01, "polarisation_of_plasmon_and_onset": "along c", "lowest_plasmon_eV": 11.89, "interband_onset_eV": 0.31, "reflectance_percent": {"450 nm": 63, "550 nm": 65, "633 nm": 62, "650 nm": 61}, "permittivity_at_633_nm": {"ε1": 9.6, "ε2": 31}, "dip_in_reflectance": {"wavelength_nm": 490, "reflectance_percent": 60}, "interband_ε2": {"0.5 eV": 2.4, "0.75 eV": 4.5, "1 eV": 8.2, "1.25 eV": 22, "1.5 eV": 29, "2 eV": 32, "3 eV": 19, "5 eV": 4.3}, "colour_CIELAB": {"L*": 84, "a*": 0, "b*": 1, "C*": 1}, "sunlight_absorbed_by_an_opaque_piece_percent": 39, "daylight_through_a_10_nm_film_percent": 13, "width_of_hyperbolic_range_eV": 0.7, "absorption_of_a_small_sphere_in_water_um2_per_um3": {"400 to 700 nm": 10, "700 to 1350 nm": 2.9}, "mean_interband_ε2_from_800_to_2500_nm": 13}, "structure": {"cell": {"a": 7.883, "c": 3.751}, "sites": [["Mg", "3f", 0.3472, 0, 0], ["Mg", "3g", 0.7726, 0, 0.5], ["Ni", "1a", 0, 0, 0], ["Bi", "2d", "1/3", "2/3", 0.5]], "relaxed_in": "r²SCAN", "starting_structure": "a calculated one from the Alexandria database"}, "ground_state": {"method": "r²SCAN", "program": "dft", "energy_above_hull_meV_per_atom": 30, "magnetic_order": "none"}, "notes_on_the_results": {"notes": ["The free electrons' plasma energy is 4.09 eV (1.0 across c and 6.9 along c). The plasmon is given for light polarised along c, where the crystal conducts best. That polarisation's ε₁ first rises through zero at 1.51 eV, but with an ε₂ of 19 that is too damped to count as a plasmon. The lowest zero that is sharp, or has little loss, is the plasmon at 11.89 eV.", "Up to 8 eV, the mean ε₂ of the transitions between bands has a local peak of 36 at 2.1 eV. For light polarised along c, the ε₂ of the transitions between bands first reaches 1 at 0.31 eV. A clear window, in which it stays under 1 just above the plasmon, is looked for only where the plasmon lies under 5 eV.", "At 633 nm, by axis, ε is 22 + 34i across c and −16 + 24i along c. Depending on the polarisation, it reflects 58% across c and 71% along c, a contrast of 13 points.", "The absorption of a small sphere of it in water has no strong, clear peak between 0.5 and 5 eV, but rises to 101 μm² per μm³ by 5 eV. The sphere's plasmon needs ε₁ near −3.5 and a small ε₂.", "From 0.3 eV, the lowest energy that is looked at, to 1.00 eV the crystal is hyperbolic: ε₁ is negative for one polarisation and positive for another, and in both larger in size than ε₂. The loss matters least at 0.55 eV, where ε is 25 + 3.1i across c and −128 + 30i along c. Its upper end is set by the negative ε₁, and just beyond it ε is −16 + 17i along c.", "Its free electrons move almost only along one direction. Such a metal often opens a gap by a Peierls distortion, which needs a larger cell or less symmetry than the relaxation allows."]}, "run_times": {"this_property": ["r²SCAN single point with independent-particle optics (9 atoms, 432 k-points, 120 bands, k·p interpolation between the k-points): 1.9 min on 4 vCPUs (AMD EPYC)."]}}